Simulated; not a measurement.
{"formula": "CdIn4P4Se", "space_group": "R3m", "property": "point defect", "of": {"defect": "Cd on In's site", "site": ["In", "3a", 0, 0, 0.5945]}, "method": {"name": "r²SCAN+rVV10 supercell at one k-point, searched from several starting structures in PBEsol, corrected for its size, and set against HSE06's band edges", "program": "VASP 6.6.1, with our DFT code for the band edges and the permittivity, and pydefect 0.10.1 for the correction"}, "notes": ["Only the nearest neighbours are listed, so longer bonds may be left out."], "caution": "The crystal's structure or ground state is in some doubt; see the notes after the results.", "structure": {"cell": {"a": 4.178, "c": 51.618}, "sites": [["Cd", "3a", 0, 0, 0], ["In", "3a", 0, 0, 0.1957], ["In", "3a", 0, 0, 0.3977], ["In", "3a", 0, 0, 0.5945], ["In", "3a", 0, 0, 0.7967], ["P", "3a", 0, 0, 0.0484], ["P", "3a", 0, 0, 0.2455], ["P", "3a", 0, 0, 0.4475], ["P", "3a", 0, 0, 0.8464], ["Se", "3a", 0, 0, 0.645]], "relaxed_in": "r²SCAN+rVV10", "starting_structure": "a calculated one, made by putting other elements into a structure from the Materials Project or the Crystallography Open Database and relaxing it with the learned potential PET-OMat"}, "values": {"host_band_gap_eV": 1.25, "stable_charges": [0, -1], "transition_levels": [{"charges": "0/-1", "above_valence_band_eV": 0.06, "below_conduction_band_eV": 1.19, "kind": "shallow acceptor"}], "formation_energy_with_fermi_level_at_valence_band_top_eV": {"0": 0.74, "-1": 0.8}, "formation_energy_with_fermi_level_in_mid_gap_eV": 0.18, "growth_for_these_energies": {"favours_the_defect": "most", "chemical_potentials_from_elements_at_0_K_eV": {"Cd": -0.04, "In": -0.46}, "in_equilibrium_with": ["the phases into which the crystal would decompose, in its place", "solid InP from the Materials Project", "solid CdP₂ from the Materials Project", "solid Cd₃P₂ from the Materials Project"]}, "opposite_growth": {"chemical_potentials_from_elements_at_0_K_eV": {"Cd": -0.14, "In": 0.0}, "in_equilibrium_with": ["the phases into which the crystal would decompose, in its place", "solid CdSe from the Materials Project", "solid InSe from the Materials Project"], "adds_to_formation_energy_eV": 0.56}}, "ground_state": {"method": "r²SCAN+rVV10", "program": "our DFT code", "energy_above_hull_meV_per_atom": 11, "magnetic_order": "none"}, "notes_on_the_results": {"notes": ["Charges from +1 to −1 were calculated, in a supercell of 70 atoms whose images lie 11.1 Å apart. There, at one mean-value k-point, away from Γ, VASP relaxed ten defect structures with PBEsol, and then, with r²SCAN+rVV10, the best at each charge that the defect held. A relaxation stops, often at its first step in the second functional, once it is predicted to gain under 4 meV more in the first or 8 meV in the second, and that gain is counted. One that runs out of steps may have up to 50 meV left. The size correction (after Kumagai and Oba) uses a static permittivity of 12.1 to 12.2 by axis. Of three sites it is on the one that is lowest at a charge of −1, by 0.14 and 0.32 eV in PBEsol. Its other charges were started only there, and on another site its levels may differ. Of the four sites that In has, only three were calculated.", "Aligned by the mean electrostatic potential, HSE06's valence-band top lies 0.22 eV below r²SCAN+rVV10's, and its conduction-band bottom 0.13 eV above r²SCAN+rVV10's, whose gap is 0.89 eV with the supercell's settings. Unless it is said below, a deep level stays put while those edges move, so its depth changes by that edge's shift.", "The level (0/−1) is shallow: no deeper state of its hole was found by a search that began in PBEsol, and a hydrogen-like model with a calculated band mass of 0.61 free-electron masses binds it by roughly 0.056 eV.", "At a charge of −1, it has 3 P at 2.54 Å and 1 Se at 2.65 Å, where In had 3 P at 2.54 Å and 1 Se at 2.61 Å.", "These energies put the crystal 11 meV per atom above its competing phases of other formulas, which is within the functional's error, so it is taken as level with them, which narrows the chemical potentials' range or fixes them.", "With the Fermi level less than 0.45 eV below the conduction-band bottom its energy is below zero, so it would form until it had pushed the Fermi level back.", "The remaining notes are on the crystal's structure and ground state.", "At its size, the gap in r²SCAN+rVV10 is typically 20 to 40% too narrow, by our tests, and can be under half the real one."], "on_the_method": {"known_error": "This sort of defect wasn't checked systematically, but donors' levels deeper than 0.1 eV were 0.4 eV from measured ones on average, and anion vacancies' 0.6 eV; formation energies were 0.5 eV off for Schottky and Frenkel pairs, nearly all in halides, and a like calculation of neutral oxygen vacancies was 0.8 eV off."}}, "run_times": {"this_property": ["Our DFT code, r²SCAN single point, 2 runs (10 atoms): 10 s (49 k-points) and 15 s (196 k-points) on 4 vCPUs.", "Our DFT code, r²SCAN single point with band energies, 2 runs (10 atoms, 121 k-points): 14 s (bands at 3 k-points) and 24 s (bands at 72 k-points) on 4 vCPUs (AMD EPYC).", "Our DFT code, HSE06 single point with band energies (10 atoms, 100 k-points, bands at 1 k-point): 2.1 min on 16 vCPUs (AMD EPYC).", "Our DFT code, r²SCAN single point with band energies (10 atoms, 100 k-points, bands at 4 k-points): 13 s on 4 vCPUs (AMD EPYC).", "Our DFT code, r²SCAN DFPT Γ-point phonons, permittivity and Born charges with their ground state (10 atoms, 121 k-points, 484-point k-mesh for the density and further k-points of its own for the field's response): 2.1 min on 16 vCPUs (AMD EPYC).", "pydefect, finite-size charge corrections, 9 runs: 2 to 3 s each on 4 vCPUs (AMD EPYC), summing to 25 s.", "Its runs, timed or not, include those on the perfect crystal, and any on an element, but not those behind its hull of competing phases."]}}